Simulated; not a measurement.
{"material": "amorphous Be₀.₅Si₀.₅O₁.₀₉N₀.₂₇ on monolayer MoS₂", "family": "amorphous insulators on monolayer channels", "design": {"channel": "MoS2", "host": "Be", "guest": "Si", "share": 0.5, "nitrogen": 0.2}, "what": "one cell of amorphous Be₀.₅Si₀.₅O₁.₀₉N₀.₂₇", "formula": "Be28N16O60Si28", "method": "Quenched from the melt with the learned potential PET-MAD, which also gave the vibrations, and relaxed with its cell in r²SCAN (our DFT code). The gap with vibrations is from one snapshot, so its difference from the gap at rest is noisy. A gap is at Γ. It passes over one filled level for every 20 anions, and up to as many empty ones that are spread over fewer than ten atoms. The optical permittivity is from r²SCAN in VASP.", "check_against_measurements": {"summary": "This method failed its check, against 20 barriers for holes by photoemission on MoS₂ and WS₂ of one or more layers. A change of insulator was 1.31 eV off (root mean square), where 0.5 was allowed and predicting no change gives 1.28. The values were 1.0 eV off, and the worst, one each of TiO₂ and ZnO, 2.5 eV. Three changes of channel on silica were 0.95 eV off, against 0.57. Six conduction edges by internal photoemission were from 0.4 eV too low to 1.4 eV too high. These figures are from before hydrogen was tethered to the anions in the melt. The channel's gap, which the barrier for electrons subtracts, is unchecked, as are the density, the permittivity and the bonds.", "properties": {}}, "caveats": ["By our own rule, a cell is partly crystallised if its cations' strongest Bragg peak is over half a perfect crystal's. Glassy ones have 0.15 to 0.4 of it, and some lie between.", "The hybrid's gaps of these glasses can miss those of real films by about 2 eV either way. Silica's is 9.9 eV against a measured 8.9 (Afanas'ev and Stesmans, 2000)."], "quench_ps": 13.8, "partly_crystallised": false, "density_g_cm3": 2.371, "optical_permittivity_zz": 2.62, "gap_ev": {"r2scan": 4.596, "hse06": 5.689, "dielectric_dependent_pbe0": 7.704, "dielectric_dependent_pbe0_with_vibrations": 7.382}, "cations": {"Be": {"anions_around": 3.321, "median_bond_angstrom": 1.607}, "Si": {"anions_around": 3.964, "median_bond_angstrom": 1.639}}, "largest_force_left_ev_angstrom": 0.058, "structure_from_learned_potential": {"lattice_angstrom": [[11.625, 0.0, 0.0], [0.0, 11.625, 0.0], [0.0, 0.0, 11.625]], "sites_fractional": [["Be", 0.9109, 0.2575, 0.5663], ["Be", 0.8741, 0.49, 0.4019], ["Si", 0.7946, 0.172, 0.3633], ["O", 0.0256, 0.6207, 0.1729], ["O", 0.9665, 0.5727, 0.9462], ["Be", 0.4832, 0.9938, 0.1923], ["Si", 0.9205, 0.6717, 0.4928], ["Be", 0.5368, 0.6267, 0.3297], ["Si", 0.3171, 0.1797, 0.4594], ["O", 0.5539, 0.9408, 0.4444], ["O", 0.9231, 0.5365, 0.5473], ["Be", 0.8749, 0.0942, 0.7208], ["O", 0.4058, 0.9384, 0.6283], ["O", 0.5629, 0.3587, 0.5166], ["O", 0.9095, 0.1272, 0.0114], ["N", 0.2778, 0.6271, 0.4275], ["N", 0.1134, 0.348, 0.3701], ["O", 0.9607, 0.1428, 0.6253], ["Si", 0.2767, 0.4674, 0.0774], ["O", 0.1761, 0.8617, 0.3696], ["Be", 0.6223, 0.5457, 0.7255], ["O", 0.5234, 0.0904, 0.2739], ["Si", 0.8128, 0.0283, 0.0097], ["O", 0.9198, 0.7522, 0.8048], ["O", 0.1282, 0.0462, 0.2523], ["Be", 0.4955, 0.4788, 0.5115], ["O", 0.3122, 0.3438, 0.018], ["O", 0.8333, 0.9378, 0.1158], ["O", 0.1521, 0.4951, 0.0352], ["Si", 0.353, 0.5667, 0.3149], ["N", 0.5918, 0.787, 0.6199], ["Si", 0.5877, 0.7735, 0.7607], ["O", 0.2594, 0.6591, 0.66], ["Be", 0.4649, 0.2011, 0.7825], ["O", 0.0142, 0.3533, 0.602], ["O", 0.4727, 0.522, 0.3864], ["Si", 0.0192, 0.0166, 0.602], ["Si", 0.6173, 0.8462, 0.3452], ["O", 0.405, 0.4965, 0.609], ["O", 0.6647, 0.4568, 0.1879], ["Be", 0.427, 0.8078, 0.192], ["Be", 0.7046, 0.5489, 0.0947], ["O", 0.8052, 0.7289, 0.545], ["O", 0.7661, 0.3231, 0.6113], ["Si", 0.8495, 0.9413, 0.2511], ["Be", 0.5687, 0.3309, 0.866], ["O", 0.9594, 0.8631, 0.2863], ["O", 0.1485, 0.9815, 0.615], ["O", 0.1875, 0.4635, 0.566], ["Be", 0.4075, 0.1114, 0.9444], ["Si", 0.464, 0.6413, 0.0822], ["Be", 0.1673, 0.6492, 0.7475], ["O", 0.7489, 0.5004, 0.955], ["Be", 0.2224, 0.2344, 0.0459], ["Si", 0.2377, 0.338, 0.2889], ["Be", 0.5282, 0.2443, 0.5732], ["O", 0.5857, 0.5972, 0.0329], ["Be", 0.628, 0.5465, 0.9099], ["N", 0.648, 0.5502, 0.5867], ["N", 0.8959, 0.4403, 0.2664], ["Si", 0.2839, 0.5637, 0.5641], ["O", 0.4094, 0.0782, 0.8081], ["O", 0.9823, 0.9729, 0.4753], ["Be", 0.1049, 0.1684, 0.216], ["N", 0.2913, 0.4635, 0.2286], ["O", 0.0564, 0.5736, 0.7303], ["Be", 0.704, 0.2287, 0.6973], ["O", 0.3424, 0.2793, 0.3624], ["O", 0.9951, 0.2448, 0.1847], ["Be", 0.5724, 0.1198, 0.0018], ["Be", 0.3896, 0.3127, 0.9181], ["O", 0.7761, 0.1524, 0.7652], ["Si", 0.8783, 0.4665, 0.9168], ["Be", 0.0056, 0.6602, 0.8469], ["O", 0.2876, 0.1123, 0.0172], ["N", 0.4356, 0.6609, 0.2295], ["O", 0.7446, 0.891, 0.327], ["Si", 0.9779, 0.4764, 0.67], ["O", 0.1048, 0.2361, 0.9869], ["N", 0.5059, 0.2272, 0.9319], ["O", 0.737, 0.2574, 0.2688], ["O", 0.1408, 0.7159, 0.8619], ["Si", 0.1795, 0.8524, 0.8845], ["O", 0.641, 0.6568, 0.8071], ["N", 0.4674, 0.0036, 0.0334], ["O", 0.746, 0.4391, 0.412], ["N", 0.225, 0.2274, 0.554], ["O", 0.2375, 0.8845, 0.0083], ["O", 0.2976, 0.051, 0.4056], ["Si", 0.7537, 0.3939, 0.2669], ["Be", 0.4428, 0.4296, 0.7368], ["O", 0.6822, 0.128, 0.4408], ["N", 0.5658, 0.4544, 0.8099], ["Si", 0.0341, 0.8665, 0.4023], ["Si", 0.6676, 0.6906, 0.5352], ["Si", 0.1428, 0.3382, 0.5179], ["O", 0.3828, 0.3221, 0.7844], ["O", 0.8829, 0.6247, 0.3641], ["O", 0.8587, 0.0718, 0.295], ["Si", 0.2367, 0.9784, 0.3035], ["Si", 0.3184, 0.9833, 0.0664], ["O", 0.3661, 0.5623, 0.0257], ["O", 0.464, 0.1531, 0.4949], ["O", 0.2115, 0.2457, 0.1864], ["O", 0.4525, 0.7783, 0.0522], ["O", 0.5429, 0.8698, 0.2314], ["Si", 0.9333, 0.8853, 0.8272], ["O", 0.9291, 0.9631, 0.7043], ["Si", 0.5542, 0.0827, 0.4049], ["Si", 0.4074, 0.9428, 0.7725], ["O", 0.8891, 0.4449, 0.7746], ["Be", 0.4981, 0.8785, 0.9774], ["Be", 0.5094, 0.8863, 0.5637], ["O", 0.5685, 0.2205, 0.6938], ["N", 0.2753, 0.8892, 0.7853], ["Si", 0.9036, 0.5879, 0.2223], ["O", 0.0569, 0.9198, 0.8818], ["N", 0.044, 0.7418, 0.4787], ["Be", 0.9983, 0.3411, 0.2829], ["O", 0.6891, 0.0816, 0.0192], ["Be", 0.2556, 0.9286, 0.6562], ["Be", 0.0523, 0.5701, 0.0549], ["Si", 0.6898, 0.4159, 0.5399], ["N", 0.6146, 0.7132, 0.4003], ["N", 0.3371, 0.9362, 0.2054], ["Be", 0.1764, 0.7224, 0.4275], ["N", 0.5168, 0.8667, 0.8379], ["O", 0.8865, 0.2433, 0.4366], ["O", 0.8299, 0.9448, 0.8975], ["O", 0.7964, 0.6283, 0.1499], ["O", 0.9101, 0.355, 0.9934], ["Si", 0.9808, 0.2431, 0.0397]]}, "structure_after_r2scan": {"lattice_angstrom": [[11.727, 0.123, 0.032], [0.123, 11.546, 0.027], [0.032, 0.027, 11.499]], "sites_fractional": [["Be", 0.9064, 0.2618, 0.5634], ["Be", 0.8733, 0.4954, 0.4031], ["Si", 0.7928, 0.1737, 0.3595], ["O", 0.0258, 0.6207, 0.1725], ["O", 0.9646, 0.5755, 0.9461], ["Be", 0.4833, 0.9908, 0.1902], ["Si", 0.92, 0.6761, 0.4926], ["Be", 0.5373, 0.6184, 0.3274], ["Si", 0.3185, 0.1785, 0.4613], ["O", 0.557, 0.9388, 0.4421], ["O", 0.9244, 0.5398, 0.547], ["Be", 0.8759, 0.0995, 0.7238], ["O", 0.4046, 0.9396, 0.6258], ["O", 0.5691, 0.3552, 0.5159], ["O", 0.906, 0.1279, 0.0138], ["N", 0.2774, 0.6244, 0.4282], ["N", 0.1119, 0.3465, 0.3718], ["O", 0.9566, 0.147, 0.6237], ["Si", 0.2769, 0.4687, 0.0726], ["O", 0.1765, 0.8617, 0.3725], ["Be", 0.6267, 0.543, 0.7301], ["O", 0.5252, 0.0887, 0.2687], ["Si", 0.8115, 0.0288, 0.01], ["O", 0.9213, 0.7542, 0.8006], ["O", 0.129, 0.0469, 0.2559], ["Be", 0.4811, 0.4564, 0.4991], ["O", 0.3068, 0.3427, 0.0128], ["O", 0.8363, 0.9324, 0.1123], ["O", 0.1573, 0.5072, 0.0253], ["Si", 0.3505, 0.565, 0.3122], ["N", 0.5909, 0.7861, 0.6196], ["Si", 0.5857, 0.7725, 0.7613], ["O", 0.2621, 0.6542, 0.6635], ["Be", 0.473, 0.2015, 0.782], ["O", 0.014, 0.3541, 0.6018], ["O", 0.4696, 0.5124, 0.3797], ["Si", 0.0168, 0.0202, 0.5998], ["Si", 0.6185, 0.8396, 0.3422], ["O", 0.4063, 0.4887, 0.6048], ["O", 0.6637, 0.4691, 0.1944], ["Be", 0.4247, 0.8067, 0.1928], ["Be", 0.7057, 0.5566, 0.0962], ["O", 0.8037, 0.7337, 0.5433], ["O", 0.769, 0.3197, 0.6104], ["Si", 0.8487, 0.937, 0.2492], ["Be", 0.572, 0.3347, 0.8865], ["O", 0.9617, 0.8622, 0.285], ["O", 0.1452, 0.9822, 0.6099], ["O", 0.1883, 0.4613, 0.5677], ["Be", 0.4093, 0.1116, 0.9451], ["Si", 0.4626, 0.6406, 0.0814], ["Be", 0.1687, 0.6464, 0.75], ["O", 0.7492, 0.5022, 0.9578], ["Be", 0.2205, 0.2338, 0.0443], ["Si", 0.2347, 0.3386, 0.2887], ["Be", 0.539, 0.236, 0.5687], ["O", 0.5868, 0.6022, 0.0345], ["Be", 0.6285, 0.5485, 0.9126], ["N", 0.6602, 0.5504, 0.5952], ["N", 0.8947, 0.4433, 0.267], ["Si", 0.2844, 0.5593, 0.5651], ["O", 0.412, 0.0805, 0.8081], ["O", 0.9791, 0.9763, 0.4727], ["Be", 0.1052, 0.1697, 0.2179], ["N", 0.2873, 0.4638, 0.2251], ["O", 0.0581, 0.5731, 0.7311], ["Be", 0.7066, 0.2293, 0.7028], ["O", 0.3408, 0.281, 0.3637], ["O", 0.9934, 0.2436, 0.1883], ["Be", 0.5701, 0.1176, 0.0085], ["Be", 0.3878, 0.3108, 0.9142], ["O", 0.7809, 0.1589, 0.7768], ["Si", 0.8783, 0.4697, 0.9181], ["Be", 0.0059, 0.6611, 0.8445], ["O", 0.288, 0.1127, 0.0155], ["N", 0.4333, 0.6593, 0.2292], ["O", 0.7446, 0.8835, 0.3228], ["Si", 0.9788, 0.4783, 0.6701], ["O", 0.1021, 0.2325, 0.9894], ["N", 0.5057, 0.2268, 0.9366], ["O", 0.7354, 0.2631, 0.2661], ["O", 0.1405, 0.7181, 0.8618], ["Si", 0.1779, 0.8552, 0.8846], ["O", 0.6397, 0.6556, 0.8111], ["N", 0.4669, 0.0027, 0.0348], ["O", 0.7468, 0.4436, 0.414], ["N", 0.2256, 0.2243, 0.5575], ["O", 0.2357, 0.8859, 0.0096], ["O", 0.3011, 0.0495, 0.4068], ["Si", 0.7539, 0.4, 0.2692], ["Be", 0.448, 0.4256, 0.7363], ["O", 0.6808, 0.1295, 0.438], ["N", 0.568, 0.4512, 0.8145], ["Si", 0.0348, 0.8682, 0.4023], ["Si", 0.6695, 0.6883, 0.5364], ["Si", 0.1429, 0.3365, 0.5204], ["O", 0.3861, 0.3198, 0.7802], ["O", 0.8833, 0.6299, 0.3629], ["O", 0.8519, 0.0694, 0.2904], ["Si", 0.2376, 0.9779, 0.3061], ["Si", 0.3177, 0.9826, 0.0664], ["O", 0.3729, 0.5566, 0.0222], ["O", 0.4661, 0.1521, 0.492], ["O", 0.2101, 0.2458, 0.1863], ["O", 0.4465, 0.7779, 0.051], ["O", 0.5424, 0.8645, 0.229], ["Si", 0.933, 0.8873, 0.8266], ["O", 0.9296, 0.9668, 0.7039], ["Si", 0.5561, 0.0807, 0.4007], ["Si", 0.4049, 0.9451, 0.7717], ["O", 0.8885, 0.4492, 0.7747], ["Be", 0.4972, 0.8771, 0.978], ["Be", 0.51, 0.8874, 0.563], ["O", 0.5751, 0.2106, 0.6901], ["N", 0.2728, 0.8955, 0.785], ["Si", 0.9038, 0.5906, 0.221], ["O", 0.0538, 0.9215, 0.8839], ["N", 0.0435, 0.7431, 0.4809], ["Be", 0.9936, 0.3385, 0.2898], ["O", 0.6876, 0.0809, 0.0263], ["Be", 0.2539, 0.9353, 0.6544], ["Be", 0.053, 0.5746, 0.0518], ["Si", 0.6917, 0.4175, 0.5428], ["N", 0.614, 0.7057, 0.3991], ["N", 0.3371, 0.9346, 0.2067], ["Be", 0.1759, 0.7215, 0.4316], ["N", 0.5132, 0.8666, 0.8378], ["O", 0.8862, 0.2441, 0.4305], ["O", 0.8278, 0.9472, 0.8953], ["O", 0.7983, 0.6348, 0.1473], ["O", 0.911, 0.3573, 0.9958], ["Si", 0.9784, 0.2414, 0.0423]]}, "run_times": ["r²SCAN and HSE06 on the channel in our DFT code, 2 runs (3 to 12 atoms): 8 to 30 s each on 16 vCPUs (AMD EPYC, Intel Xeon).", "melt, quench and vibrations of the glass with PET-MAD, 6 runs (132 atoms): 3,693 to 4,147 s each on 4 vCPUs (AMD EPYC).", "r²SCAN relaxation of the glass in our DFT code, 6 runs (132 atoms): 195 to 330 s each on 16 vCPUs (AMD EPYC, Intel Xeon).", "levels of the glass in our DFT code, once with HSE06 and twice with dielectric-dependent PBE0, 6 runs (132 atoms): 140 to 276 s each on 16 vCPUs (AMD EPYC, Intel Xeon).", "melt and quench of the film with PET-MAD, 16 runs (158 atoms): 1,900 to 3,773 s each on 4 vCPUs (AMD EPYC, Intel Xeon).", "relaxation of the sheet on the film with PET-MAD and D3, 16 runs (194 atoms): 597 to 996 s each on 4 vCPUs (AMD EPYC).", "r²SCAN+rVV10 relaxation of the stack in our DFT code, 16 runs (194 atoms): 61 to 322 s each on 16 vCPUs (AMD EPYC, Intel Xeon)."]}